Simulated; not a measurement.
{"material": "amorphous Ge₁₆S₈₄", "nominal_atomic_percent": {"Ge": 16.0, "S": 84.0}, "how_its_cells_were_made": "A learned potential (a NEP) cooled 6 melts of about 100 atoms (starting temperature 1200 K) at 0.7 K/ps, under 0.3 GPa, and another, PET-MAD, annealed them. VASP, in r²SCAN+rVV10 without spin, then relaxed each glass's atoms and volume at 0 K. The melts were cooled under a load, which was chosen to bring six trial glasses near their measured densities. So fast a quench leaves more disorder than a real glass has, and the composition may really crystallise or unmix.", "cell": "Number 1 of 6. One cell's values scatter about the glass's.", "atoms_in_the_cell": {"Ge": 16, "S": 84}, "structure": {"method": "A learned potential's quench, last relaxed in r²SCAN+rVV10 by our DFT code.", "cubic_cell_side_angstrom": 13.991, "positions_angstrom": {"Ge": [[7.81, 11.1, 6.82], [10.64, 11.77, 13.5], [6.68, 1.09, 3.49], [1.19, 13.39, 5.23], [7.38, 12.44, 9.86], [3.69, 1.83, 4.9], [7.79, 5.04, 8.87], [6.82, 2.91, 6.37], [0.22, 8.06, 10.43], [13.89, 3.44, 11.06], [13.26, 9.65, 13.33], [11.66, 2.49, 8.47], [8.94, 13.78, 0.85], [6.78, 2.4, 0.33], [8.24, 1.74, 9.26], [12.81, 6.22, 12.89]], "S": [[5.61, 11.81, 11.14], [11.05, 13.15, 1.25], [9.28, 11.98, 5.37], [5.39, 7.99, 11.1], [6.75, 6.46, 3.98], [12.94, 13.5, 5.5], [8.61, 7.04, 11.27], [8.18, 7.44, 0.57], [1.57, 6.55, 3.17], [4.85, 3.62, 5.59], [1.98, 7.05, 11.37], [8.12, 1.67, 5.07], [3.53, 3.02, 12.44], [12.31, 6.96, 10.86], [10.91, 5.59, 13.97], [0.05, 11.22, 0.75], [9.22, 7.69, 2.33], [9.08, 6.81, 9.27], [11.87, 9.73, 6.74], [12.4, 3.55, 2.21], [5.59, 0.71, 13.46], [4.96, 0.07, 4.47], [13.92, 7.7, 0.15], [12.72, 9.91, 4.76], [6.25, 1.95, 8.29], [2.36, 8.12, 2.16], [1.72, 11.31, 5.91], [11.71, 12.44, 11.65], [1.51, 12.19, 13.65], [1.45, 13.58, 3.0], [0.2, 4.47, 13.01], [13.1, 1.06, 13.01], [2.73, 2.64, 3.03], [8.7, 6.03, 3.44], [6.23, 7.88, 1.09], [2.93, 11.14, 8.91], [7.47, 13.31, 2.43], [2.18, 1.07, 6.36], [11.7, 3.46, 10.51], [11.76, 5.52, 1.85], [0.89, 4.54, 9.36], [12.62, 8.05, 4.0], [3.48, 10.98, 3.07], [12.01, 4.18, 6.96], [0.36, 7.11, 4.74], [8.24, 4.6, 6.74], [3.68, 1.45, 13.76], [5.57, 5.3, 9.05], [0.62, 1.38, 11.65], [12.83, 3.12, 5.41], [6.5, 4.24, 13.08], [11.44, 2.83, 3.85], [6.75, 12.81, 7.75], [11.04, 9.6, 13.66], [8.59, 3.61, 10.38], [12.58, 8.0, 7.47], [5.46, 6.95, 7.89], [7.12, 10.32, 3.78], [9.14, 10.42, 3.98], [9.92, 1.19, 7.9], [13.44, 1.1, 8.37], [9.2, 11.16, 9.78], [8.51, 9.75, 8.44], [0.08, 10.11, 11.3], [4.47, 4.56, 13.42], [8.07, 0.3, 10.9], [4.88, 8.53, 9.25], [3.48, 11.49, 6.95], [0.53, 8.2, 8.22], [0.95, 1.6, 2.98], [6.57, 9.64, 5.66], [8.94, 1.9, 0.16], [4.53, 13.49, 10.66], [2.64, 12.81, 9.99], [4.38, 11.62, 1.3], [8.44, 12.12, 13.41], [7.34, 8.64, 11.47], [11.48, 0.47, 11.88], [2.53, 5.51, 10.08], [3.18, 11.0, 13.73], [12.84, 13.32, 7.54], [5.7, 6.23, 2.22], [6.14, 2.94, 2.39], [3.89, 9.0, 3.33]]}}, "density": {"method": "The volume that VASP's r²SCAN+rVV10 gave after the learned potential's quench.", "known_error": "It was about 4% under the measured density in 32 chalcogenide glasses and films.", "g_per_cm3": 2.34}, "thermal_conductivity": {"method": "Calculated by the harmonic theory of Allen and Feldman, in r²SCAN+rVV10 without spin, by our plane-wave PAW DFT code. That relaxed the cell's atoms again at its volume, to 0.003 eV/Å, and found its force constants by perturbation theory, at 300 eV and Γ. They were interpolated to 4×4×4 wavevectors, with the long-ranged forces of the Born charges. A mode's diffusivity sums its couplings to the others by the heat flux, and we gave that sum's delta function a Gaussian's standard deviation of 0.64 meV, which is four spacings of the lower half of the modes. The modes have Bose–Einstein statistics, and the structure is frozen at every temperature. Anharmonicity, the long free paths of sound waves, any electrons' heat and a film's interfaces are left out.", "known_error": "It usually reads low, and it failed its check on changes. For about 35 chalcogenide glasses and films at room temperature, it gave a median of about 0.75 of the measured value, and 0.6 to 1.15 for eight in ten. Most bulk selenides read about 0.7, as did Ge₂Sb₂Te₅, the best-measured film, while one laboratory's films and two Te-rich glasses mostly read high. It followed the changes among bulk Ge–Ga–Se glasses, but among like tellurides it did worse than assuming none. Other temperatures are unchecked, and many such glasses soften or crystallise below 600 K.", "at_300_k_w_per_m_k": 0.161, "along_x_y_and_z_at_300_k_w_per_m_k": [0.135, 0.168, 0.179], "by_temperature_w_per_m_k": {"100 K": 0.135, "150 K": 0.148, "200 K": 0.154, "250 K": 0.158, "300 K": 0.161, "400 K": 0.163, "500 K": 0.164, "600 K": 0.165}}, "dielectric_response": {"method": "Perturbation theory in r²SCAN+rVV10 by our DFT code, on one shifted k-point, with the ions' part from the harmonic modes at Γ. One soft mode can dominate that part in a cell.", "known_error": "These weren't checked against measurements, and defect levels in a quenched cell's gap can inflate them. In 99 chalcogenide cells the electronic constant was a median 6% above that of a method in VASP, and the static one 9%.", "electronic_dielectric_constant": 4.4, "static_dielectric_constant": 5.24, "mean_born_charges_e": {"Ge": 2.47, "S": -0.47}}, "run_times": ["r²SCAN+rVV10 relaxation, perturbation theory with a field and Allen–Feldman sums in our DFT code (100 atoms): 540 s on 16 vCPUs (AMD EPYC)."]}